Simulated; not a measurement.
{"formula": "C11H13Cl2N3O8", "space_group": "P2_1", "property": "orbital make-up of the electronic states", "method": {"name": "r²SCAN+rVV10, with Löwdin's projections of the states", "program": "our DFT code", "known_error": "In our tests on 61 crystals, our DFT code and VASP agreed within 0.05 eV on a centre and 1 point on a share nine times in ten, but another choice of orbitals often changes a share by 10 to 60% of itself, and typically moves a centre by 0.1 eV, or by 0.3 for an early metal's d and 0.7 for a metal's p."}, "notes": ["Our DFT code projects the states on free atoms' orbitals, made orthogonal by Löwdin's method, and our own script averages over energy, so counts and shares are approximate.", "A shell's centre is the mean energy of the middle 80% of its filled states, over all its element's atoms, and its marks are the means around their 10% and 90% points. Its count includes its share of the bonds, so a formally empty shell has one too.", "Energies are from the valence-band top, and states are counted down to −12 eV. A shell may have gaps between its marks, so its centre is a mean and needn't be a level. Weight in a distant band can pull a mark far out, and the centre too.", "The shares of the highest filled and the lowest empty state are means over any states that are degenerate with them. Those within 0.3 eV can differ, since a flatter band nearby can outweigh that state.", "The rest of the states lies in shells that aren't named, such as most elements' outer s, or in no orbital, as between the atoms.", "The remaining notes are on the crystal's structure and ground state.", "In a crystal of molecules, the gap in r²SCAN+rVV10 was typically 35 to 45% narrower than by G₀W₀ in our tests."], "caution": "Some of these results are doubtful; see the notes after them.", "values": {"filled_shells": {"C 2p": {"electrons_per_atom": 2.8, "centre_eV": -5.46, "lower_mark_eV": -10.1, "upper_mark_eV": -1.9}, "H 1s": {"electrons_per_atom": 0.6, "centre_eV": -6.65, "lower_mark_eV": -10.8, "upper_mark_eV": -3.7}, "O 2p": {"electrons_per_atom": 4.7, "centre_eV": -3.76, "lower_mark_eV": -8.4, "upper_mark_eV": -1.4}, "N 2p": {"electrons_per_atom": 3.6, "centre_eV": -6.64, "lower_mark_eV": -11.3, "upper_mark_eV": -1.6}, "Cl 3p": {"electrons_per_atom": 1.4, "centre_eV": -8.29, "lower_mark_eV": -8.6, "upper_mark_eV": -6.6}}, "shares_within_0.3_eV_of_the_valence_band_top_percent": {"C 2p": 56, "N 2p": 38, "O 2p": 3, "H 1s": 2, "the rest": 2}, "shares_within_0.3_eV_of_the_conduction_band_bottom_percent": {"C 2p": 71, "N 2p": 21, "H 1s": 4, "the rest": 4}, "shares_of_the_highest_filled_state_percent": {"C 2p": 54, "N 2p": 39, "O 2p": 3, "H 1s": 1, "the rest": 2}, "shares_of_the_lowest_empty_state_percent": {"C 2p": 72, "N 2p": 20, "H 1s": 4, "O 2p": 1, "the rest": 4}}, "structure": {"cell": {"a": 5.939, "b": 13.699, "c": 9.391, "beta": 105.31}, "sites": [["C", "2a", 0.0138, 0, 0.2945], ["C", "2a", 0.038, 0.2629, 0.9569], ["C", "2a", 0.0179, 0.7803, 0.7628], ["C", "2a", 0.1407, 0.4517, 0.5046], ["C", "2a", 0.1529, 0.3352, 0.1972], ["C", "2a", 0.1557, 0.4532, 0.6568], ["C", "2a", 0.1795, 0.3258, 0.0545], ["C", "2a", 0.1601, 0.7199, 0.8658], ["C", "2a", 0.2001, 0.0478, 0.394], ["C", "2a", 0.2059, 0.0473, 0.54], ["C", "2a", 0.3108, 0.4054, 0.3005], ["H", "2a", 0.0046, 1.0002, 0.1776], ["H", "2a", 0.0541, 0.2497, 0.8467], ["H", "2a", 0.0392, 0.7824, 0.6519], ["H", "2a", 0.0485, 0.0054, 0.6978], ["H", "2a", 0.2323, 0.6662, 0.0756], ["H", "2a", 0.2786, 0.4788, 0.2538], ["H", "2a", 0.3134, 0.3661, 0.0205], ["H", "2a", 0.302, 0.4168, 0.7312], ["H", "2a", 0.2989, 0.6762, 0.8435], ["H", "2a", 0.3343, 0.0853, 0.3574], ["H", "2a", 0.3378, 0.0836, 0.6249], ["H", "2a", 0.4261, 0.3688, 0.5266], ["H", "2a", 0.4908, 0.3881, 0.3016], ["O", "2a", 0.009, 0.7362, 0.4039], ["O", "2a", 0.1109, 0.0396, 0.8926], ["O", "2a", 0.289, 0.641, 0.3279], ["O", "2a", 0.3309, 0.8121, 0.3447], ["O", "2a", 0.3667, 0.0935, 0.1159], ["O", "2a", 0.3768, 0.9284, 0.0414], ["O", "2a", 0.3888, 0.7178, 0.5635], ["O", "2a", 0.4834, 0.5538, 0.0868], ["N", "2a", 0.0397, -0.0009, 0.5877], ["N", "2a", 0.1288, 0.7129, 1.0017], ["N", "2a", 0.2966, 0.4039, 0.4511], ["Cl", "2a", 0.2543, 0.7264, 0.4112], ["Cl", "2a", 0.3444, 0.0285, 0.9921]], "relaxed_in": "r²SCAN+rVV10", "starting_structure": "a measured one from the Crystallography Open Database"}, "ground_state": {"method": "r²SCAN+rVV10", "program": "our DFT code", "energy_above_hull_meV_per_atom": 630, "magnetic_order": "none"}, "notes_on_the_results": {"notes": ["What a shell has below the lowest energy that is counted, as in the 2s bands of N, O and F, is left out, so its count can be short. That limit may run through a band here, so the marks and centres of C 2p, H 1s and N 2p may depend on it.", "The remaining notes are on the crystal's structure and ground state.", "Its volume ends 7% smaller than in the measured structure from which it began. The calculation leaves out thermal and zero-point expansion."]}, "run_times": {"this_property": ["Our DFT code, r²SCAN+rVV10 single point with density of states (74 atoms, 45 k-points, 240-point k-mesh for the density of states): 5.7 min on 16 vCPUs (Intel Xeon)."]}}